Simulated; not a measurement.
{"formula": "Fe2Pt5Ga", "space_group": "Pbam", "property": "Bader charges", "method": {"name": "r²SCAN, with Bader's analysis of the density", "program": "our DFT code", "known_error": "In our tests on over 100 crystals, our DFT code's and VASP's mean charges of an element differed by 0.01 e in the median, and by about 0.3 e at most, in perchlorates, where our DFT code's match a calculation with all the electrons."}, "notes": ["Sites are numbered by element in the order of the structure's list, and are given only where an element's atoms differ by 0.05 e or more.", "A Bader charge is not an oxidation state: in a salt it's usually smaller, and in an alloy it also counts how the atoms share the space.", "Our own script averages the atoms' charges, and gives any maximum of the density on a bond between two like atoms of a non-metal or metalloid to those atoms.", "Electrons between the atoms, as in an electride, count as an atom's unless the density has a maximum there.", "The values leave out spin–orbit coupling.", "The remaining notes are on the crystal's structure and ground state.", "r²SCAN puts the magnetic metals Cr, Fe and Co too low in energy beside many of their compounds, so one that has been made can seem unstable, most of all where that element is among its competing phases.", "A non-collinear magnetic order, of which none was calculated, may be lower.", "r²SCAN can give a metal moments that are too large, or that the real one lacks, and can choose the wrong order."], "structure": {"cell": {"a": 5.452, "b": 10.716, "c": 3.975}, "sites": [["Fe", "4g", 0.196, 0.1376, 0], ["Pt", "2b", 0, 0, 0.5], ["Pt", "4g", 0.2062, 0.3897, 0], ["Pt", "4h", 0.0528, 0.7416, 0.5], ["Ga", "2d", 0, 0.5, 0.5]], "relaxed_in": "r²SCAN", "starting_structure": "a calculated one from the Alexandria database"}, "values": {"mean_charges_e": {"Fe": 0.97, "Pt": -0.56, "Ga": 0.86}, "charges_of_unlike_sites_e": {"Pt1": -0.57, "Pt2": -0.59, "Pt3": -0.52}, "mean_basin_volumes_Å3": {"Fe": 9.7, "Pt": 17.3, "Ga": 10.2}}, "ground_state": {"method": "r²SCAN", "program": "our DFT code", "energy_above_hull_meV_per_atom": 1, "magnetic_order": "antiferromagnetic"}, "run_times": {"this_property": ["Our DFT code, r²SCAN single point with Bader charges (32 atoms, 240 k-points, spin-polarised): 3.5 min on 16 vCPUs (Intel Xeon)."]}}